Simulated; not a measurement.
{"step": "SiFCH3* → SiCH3* + F*", "face": "Ru(0001)", "about": "Part of a network of reactions for the thermal atomic layer deposition of Ru on itself. The slab was cut from the crystal at rev-vdW-DF2's lattice (a = 2.711, c = 4.276 Å), and is 6.4 Å thick, with its lowest 50% of atoms held. In rev-vdW-DF2's tests of this slab with Cl, CO and an adatom, a finer k-mesh than the energies' moved an energy of adsorption by up to 0.01 eV (0.5%), a wider cell (where the site was the same) by 0.01 eV (0.6%), and more held layers by 0.07 eV (3.3%), where the percentages are of those energies' mean size.", "method": "Plane-wave PAW DFT in our DFT code. rev-vdW-DF2 made the structures and vibrations, from starts that learned potentials proposed, and r²SCAN+rVV10, optB88-vdW and RPBE are single points on those structures. optB88-vdW is close kin to rev-vdW-DF2, so their agreement shows little, and RPBE has no dispersion, so it binds large fragments too weakly. A star marks what is adsorbed. Each fragment is alone in its cell on a clean face, where a film that grows is crowded and rough. Energies are electronic, with no zero-point energy unless they say so. The slab is Ru64, with its lowest 32 atoms held, in a cell of 1.02 nm² by 25 Å, with a dipole correction. Its k-mesh is 2×2 shifted for structures and 3×3 shifted for energies, which are extrapolated from a Gaussian smearing of 0.2 eV. Each energy had a search for lower electronic states. rev-vdW-DF2's also tested for a magnet, and the other methods have spin only where it found one. Wavenumbers are with the slab held still, so by the reduced mass the stretch of a bond to one of its atoms is too low, by up to about half where that atom is much the lighter. Reactants and products are each at their lowest found, and apart, from runs that aren't among those timed here. Atoms count as bonded within 1.22 times the sum of their covalent radii plus 0.1 Å, and hollows of different stacking aren't told apart.", "search": "The learned potential PET-MAD began 18 scans and 40 guesses with the bonds half made, and refined the lowest, which it also tried at 24 other places. Another learned potential climbed from 32 copies of the lowest tops. DFT tried 3 of the lowest paths, and a lower one may exist. Moves between sites and conformers are taken to be faster than the step. One calculator jumped between all these structures, which is the likely cause of any warning on its trajectory's energy.", "known_errors": ["Against 15 barriers of small molecules on Ru, Rh, Ir and NiAl, derived from measurements (three are those of functionals that match molecular beams, one of them RPBE), the mean absolute error was 0.41 eV (46% of the mean size) in rev-vdW-DF2, 0.50 (55%) in r²SCAN+rVV10, 0.35 (39%) in optB88-vdW and 0.16 (18%) in RPBE. On average rev-vdW-DF2 put the 7 from the gas 0.56 eV (77%) too low, the 5 splittings on the surface 0.29 eV (31%) too low and the 3 recombinations 0.28 eV (22%) too high. In rev-vdW-DF2, 29 differences between them of over 0.2 eV (0.87 on average) were 58% off, and 86% had the right sign. So rev-vdW-DF2 missed our pass mark (0.2 eV and 25%, with differences under 50% off and 85% right in sign). RPBE met it. Trends between faces are barely tested. No measured case had a halogen, a precursor or a large ligand, or was on Mo or a silicide.", "A random 162 steps were searched again on PET-MAD alone, about three times as hard and from another seed. In rev-vdW-DF2 its top was over 0.1 eV lower (about 14% of a typical barrier) in 24, and that much higher in 11. Only 10 of the lower ones were converged saddles that lead to the products, and those were at most 0.5 eV lower.", "As a test of the program alone, VASP made r²SCAN+rVV10 single points on the same structures for 1099 steps of smaller fragments without spin. Its barriers differed from our DFT code's by a mean 0.004 eV (0.6% of their mean size), and by at most 0.03."], "outcome": "The top is a saddle that was converged on DFT's forces, with a negative curvature along its mode. DFT relaxations from its two sides gave the structures before and after it. Those could stop at 0.05 eV/Å, so either may be a shelf and no true minimum.", "top_above_the_reactants_eV": {"rev-vdW-DF2": 0.81, "r²SCAN+rVV10": 0.81, "optB88-vdW": 0.84, "RPBE": 0.88, "range": "0.07 eV, 8% of their mean size (0.03 eV without RPBE)"}, "reaction_energy_eV": {"rev-vdW-DF2": 0.48, "r²SCAN+rVV10": 0.43, "optB88-vdW": 0.52, "RPBE": 0.57, "range": "0.14 eV, 28% of their mean size (0.09 eV without RPBE)", "signs": "agree"}, "rates": {"about": "By transition-state theory, at kT/h over the highest in free energy of the top and the two sides, with no tunnelling, diffusion or count of equivalent paths. Where two fragments meet, a constant is per site, and is to be multiplied by both coverages. The adsorbate's atoms vibrate harmonically on a rigid slab, with imaginary modes and those under 50 cm⁻¹ raised to that, which understates the entropy of what is loosely bound.", "°C": [200, 300, 400], "forward": {"rev-vdW-DF2_zero_point_change_to_the_top_eV": -0.02, "rev-vdW-DF2_prefactor_over_the_top_at_300_°C_per_s": "4.0e+12", "log10_rate_constant_per_s": {"rev-vdW-DF2": [4.2, 5.7, 6.7], "r²SCAN+rVV10": [4.2, 5.7, 6.7], "optB88-vdW": [3.8, 5.4, 6.5], "RPBE": [3.5, 5.1, 6.2], "range": [0.7, 0.6, 0.5], "range_without_RPBE": [0.4, 0.3, 0.2]}}, "backward": {"rev-vdW-DF2_zero_point_change_to_the_top_eV": 0.0, "rev-vdW-DF2_prefactor_over_the_top_at_300_°C_per_s": "2.9e+12", "log10_rate_constant_per_s": {"rev-vdW-DF2": [8.9, 9.6, 10.0], "r²SCAN+rVV10": [8.4, 9.1, 9.6], "optB88-vdW": [9.1, 9.7, 10.1], "RPBE": [9.2, 9.8, 10.2], "range": [0.8, 0.7, 0.6], "range_without_RPBE": [0.7, 0.6, 0.5]}}}, "in_rev-vdW-DF2": {"apart": {"SiFCH3*": "Si to 3 Ru", "SiCH3*": "Si to 3 Ru", "F*": "F to 3 Ru"}, "along_the_path": {"before": {"eV_against_the_top_on_the_structures_mesh": -0.8, "parting_Si5–F6_Å": 1.66, "bonded": "Si to 3 Ru"}, "top": {"eV_against_the_top_on_the_structures_mesh": 0.0, "parting_Si5–F6_Å": 2.52, "bonded": "Si to 3 Ru; F to 1 Ru"}, "after": {"eV_against_the_top_on_the_structures_mesh": -0.23, "parting_Si5–F6_Å": 3.32, "bonded": "Si to 3 Ru; F to 3 Ru"}}, "at_the_top": {"bonds_to_the_slab_Å": {"Si5–Ru(s)": [2.34, 2.34, 2.52], "F6–Ru(s)": [2.05]}, "own_bonds_Å": {"C1–H2": 1.1, "C1–H3": 1.1, "C1–H4": 1.1, "C1–Si5": 1.87}, "bader_charge_e": 0.03, "bader_charges_e": {"C1": -0.73, "H2": 0.05, "H3": 0.04, "H4": 0.05, "Si5": 1.28, "F6": -0.66}, "work_function_eV": {"clean": 5.3, "with_it": 4.96}, "d_band_centre_of_the_bonded_atoms_when_clean_eV": -1.46, "largest_move_of_a_slab_atom_Å": 0.1, "wavenumbers_cm-1": "136i 59 94 107 118 152 222 288 408 712 726 744 1210 1381 1387 2947 3034 3042", "structure_Å": "C1 0.00 0.00 3.64; H2 0.95 0.43 3.99; H3 -0.84 0.59 4.03; H4 -0.08 -1.03 4.01; Si5 -0.06 0.02 1.78; F6 2.10 -1.24 2.00; Ru(s) 1.54 -0.90 0.06; Ru(s) 0.13 1.58 0.04; Ru(s) -1.31 -0.92 0.04"}}, "run_times": ["a search for a fragment's poses with the learned potential PET-MAD (70 atoms): 411 s on 16 vCPUs (AMD EPYC).", "a search for a step's saddles with the learned potential PET-MAD (70 atoms): 1,413 s on 16 vCPUs (Intel Xeon).", "rev-vdW-DF2 search for a saddle and its ends in our DFT code, with the learned potential PET-MAD choosing the steps, 2 runs (70 atoms): 910 to 1,299 s each on 16 vCPUs (AMD EPYC, Intel Xeon).", "rev-vdW-DF2 relaxation of a slab in our DFT code (64 atoms): 29 s on 16 vCPUs (AMD EPYC).", "rev-vdW-DF2 single point on a slab in our DFT code, with a search for lower electronic states, 3 runs (64 to 70 atoms): 18 to 1,121 s each on 16 vCPUs (AMD EPYC, Intel Xeon).", "r²SCAN+rVV10 single point on a slab in our DFT code, with a search for lower electronic states, 2 runs (64 to 70 atoms): 115 to 235 s each on 16 vCPUs (AMD EPYC, Intel Xeon).", "optB88-vdW single point on a slab in our DFT code, with a search for lower electronic states, 2 runs (64 to 70 atoms): 35 to 172 s each on 16 vCPUs (AMD EPYC, Intel Xeon).", "RPBE single point on a slab in our DFT code, with a search for lower electronic states, 2 runs (64 to 70 atoms): 31 to 68 s each on 16 vCPUs (AMD EPYC, Intel Xeon).", "searches for saddles and their ends with a learned potential, and not DFT (70 atoms): 9 s on one shared H100.", "rev-vdW-DF2 force constants of an adsorbate by finite differences in our DFT code (70 atoms): 1,508 s on 16 vCPUs (Intel Xeon)."]}